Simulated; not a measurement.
{"formula": "TlBr", "space_group": "Pm-3m", "property": "relaxed structure and ground state", "method": {"name": "r²SCAN", "program": "ABINIT 10.8.3", "in_general": "The crystal is relaxed with density functional theory in ABINIT, a plane-wave PAW code, using r²SCAN, a meta-GGA functional, with spin. DFT starts from a learned potential's guess (PET-MAD or PET-OMat) where that lies near the starting structure, and from the starting structure too where the guess goes far. A few collinear magnetic orders are tried wherever a moment survives, and the relaxation keeps the starting symmetry unless such an order lowers it. All this is at 0 K, for perfectly ordered crystals, without zero-point energy, spin–orbit coupling, a Hubbard U or long-range dispersion forces. ABINIT's PAW files are the JTH set, which was made with PBE.", "caveats": ["Spin–orbit coupling, which is left out, may narrow this gap. In our tests on 202 insulators with thallium, pooled over methods from PBE and r²SCAN to hybrids and G₀W₀, it took 0.15 eV off the gap in the median, and up to 1.0."]}, "values": {"volume_Å3_per_atom": 31.92, "density_g_per_cm3": 7.39, "formation_energy_eV_per_atom": -0.979, "band_gap_eV": 2.34, "least_direct_gap_eV": 2.34, "magnetic_order": "none"}, "structure": {"cell": {"a": 3.997}, "sites": [["Tl", "1a", 0, 0, 0], ["Br", "1b", 0.5, 0.5, 0.5]], "relaxed_in": "r²SCAN", "starting_structure": "a measured one from the Crystallography Open Database", "before_relaxation": {"space_group": "Pm-3m", "cell": {"a": 3.98}, "sites": [["Tl", "1a", 0, 0, 0], ["Br", "1b", 0.5, 0.5, 0.5]]}}, "measured": ["Measured at an unlisted temperature: a = 3.980 Å (Wyckoff, Crystal Structures, volume 1, 1963; COD 9008825). The relaxed volume is 1.3% larger."], "notes_on_the_results": {"notes": ["Relaxed TlBr: space group Pm-3m, 2 atoms in the primitive cell, 31.92 Å³ per atom, 7.39 g/cm³", "Neighbours: Tl has 8 Br at 3.46 Å [TlBr₈ cube]. Br has 8 Tl at 3.46 Å. The shortest Tl–Tl distance is 4.00 Å.", "Formation energy: −0.979 eV per atom, from hcp Tl (space group P6_3/mmc) and solid Br₂ (space group Cmce).", "Magnetism: no moments survive from a start with parallel spins.", "Band gap (r²SCAN): 2.34 eV, direct, at X. Spin–orbit coupling, which is left out, may narrow this gap. In our tests on 202 insulators with thallium, pooled over methods from PBE and r²SCAN to hybrids and G₀W₀, it took 0.15 eV off the gap in the median, and up to 1.0."]}, "run_times": {"this_calculation": ["ABINIT, r²SCAN single point (2 atoms, 5×5×5 k-mesh, spin-polarised, light settings): 43 s on 16 vCPUs (AMD EPYC).", "The learned potential PET-OMat, finite-difference Hessian to precondition DFT's relaxation, 2 runs (2 atoms): 7 to 9 s each on 4 vCPUs (AMD EPYC).", "ABINIT, r²SCAN relaxation, 2 runs (2 atoms, 3 steps): 75 s (5×5×5 k-mesh) and 91 s (500 k-points) on 16 vCPUs (AMD EPYC).", "ABINIT, r²SCAN single point with band energies (2 atoms, 128 k-points, bands at 49 k-points): 35 s on 16 vCPUs (AMD EPYC).", "Together these used 66 vCPU-minutes."]}}